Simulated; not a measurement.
{"formula": "RbLiFe2Br8", "space_group": "C2/m", "property": "band gap", "method": {"name": "HSE06, without phonons or spin–orbit coupling", "program": "dft", "known_error": "In our tests on 44 magnetic insulators of 3d metals, HSE06 missed the measured gap, mostly an edge of absorption, by 0.7 eV on average, and was usually too wide."}, "notes": ["Whether the gap is direct is judged in the zone of the magnetic cell, which is twice as large as the crystal's primitive cell and folds its bands.", "Excitations within a partly filled d shell can absorb light far below this gap.", "The remaining notes are on the crystal's structure and ground state.", "r²SCAN+U+rVV10 can choose the wrong magnetic order, or give one to a crystal that really has none."], "structure": {"cell": {"a": 10.771, "b": 7.572, "c": 9.639, "beta": 99.9}, "sites": [["Rb", "2a", 0, 0, 0], ["Li", "2c", 0, 0, 0.5], ["Fe", "4i", 0.3974, 0, 0.7121], ["Br", "4i", 0.2481, 0, 0.5054], ["Br", "4i", 0.3174, 0, 0.924], ["Br", "8j", 0.0306, 0.2506, 0.7108]], "relaxed_in": "r²SCAN+U+rVV10 (U = 2.5 eV on Fe)", "starting_structure": "a calculated one from the Alexandria database"}, "values": {"band_gap_eV": 2.86, "gap_type": "indirect", "least_direct_gap_eV": 2.94, "sizes_of_the_largest_moments_within_atomic_spheres_μB": {"Fe": 3.93, "Br": 0.14}}, "ground_state": {"method": "r²SCAN+U+rVV10", "program": "dft", "energy_above_hull_meV_per_atom": 35, "band_gap_eV": 2.08, "magnetic_order": "antiferromagnetic"}, "run_times": {"this_property": ["HSE06 single point with band energies (24 atoms, 12 k-points, bands at 5 k-points, spin-polarised): 94 s on 32 vCPUs (Intel Xeon)."]}}